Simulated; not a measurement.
{"formula": "CdSiAsP", "space_group": "Cc", "property": "Pockels effect", "method": {"name": "r²SCAN perturbation theory for χ⁽²⁾, the Raman tensors, the Born charges and the vibrations at Γ, in a clamped cell at 0 K and at low optical frequency", "program": "The DFT code, with our own scripts for combining those by Veithen, Gonze and Ghosez's formula", "known_error": "In our tests on three crystals whose gaps in r²SCAN are under 1.5 eV, CdSe's r was 0.9 times the measured one, GaAs's 1.4 times, and CuCl's had the wrong sign."}, "notes": ["r is in Voigt's notation, with x along a, y along b and z normal to both. Symmetry gives the entries that aren't listed, and all change sign in the inverted crystal.", "Each largest value is over all polarisations of the light and directions of the field. The field's sense, which isn't given, is the one that makes r positive, and its parts' signs follow that.", "A field E changes the refractive index n by −n³rE/2.", "The electrons' and the ions' parts are given for the six largest entries only.", "The remaining notes are on the crystal's structure and ground state.", "The gap in r²SCAN is typically 20 to 30% too narrow, by our tests."], "structure": {"cell": {"a": 8.217, "b": 8.213, "c": 6.694, "beta": 127.05}, "sites": [["Cd", "4a", 0, 0.1332, 0], ["Si", "4a", 0.0128, 0.38, 0.5], ["As", "4a", 0.1545, 0.1443, 0.7493], ["P", "4a", 0.1121, 0.3991, 0.251]], "relaxed_in": "r²SCAN", "starting_structure": "a calculated one from the Open Quantum Materials Database"}, "values": {"largest_r_pm_per_V": 4.09, "largest_n3r_pm_per_V": 140, "largest_n3r_over_the_permittivity_along_the_field_pm_per_V": 10.8, "of_the_largest_r": {"light_polarised": "at θ = 54° from z and φ = 0° from x", "field": "at θ = 52° from z and φ = 0° from x", "electrons_part_pm_per_V": 4.16, "ions_part_pm_per_V": -0.07, "clamped_permittivity_along_the_field": 13.0, "vibrations_that_give_most": [{"frequency_cm-1": 419, "part_pm_per_V": -0.15, "kinetic_energy": "67% on Si and 30% on P"}, {"frequency_cm-1": 136, "part_pm_per_V": -0.13, "kinetic_energy": "40% on Cd, 25% on Si, 21% on P and 15% on As"}, {"frequency_cm-1": 269, "part_pm_per_V": 0.11, "kinetic_energy": "63% on P, 18% on Si and 16% on As"}]}, "r_pm_per_V": {"r13": 3.55, "r23": -3.52, "r51": 3.48, "r42": -3.46, "r11": -0.28, "r31": 0.23, "r53": 0.23, "r21": 0.22, "r62": 0.18, "r33": -0.01}, "electrons_parts_pm_per_V": {"r13": 3.47, "r23": -3.46, "r51": 3.56, "r42": -3.55, "r11": -0.2, "r31": 0.22}, "ions_parts_pm_per_V": {"r13": 0.08, "r23": -0.06, "r51": -0.08, "r42": 0.09, "r11": -0.08, "r31": 0.02}, "refractive_indices_for_light_polarised": {"at θ = 17° from z and φ = 180° from x": 3.201, "along b": 3.246, "at θ = 73° from z and φ = 0° from x": 3.25}}, "ground_state": {"method": "r²SCAN", "program": "dft", "energy_above_hull_meV_per_atom": 3, "magnetic_order": "none"}, "notes_on_the_results": {"notes": ["The electrons' response keeps r²SCAN's own gap, which is about 1.5 eV on its k-mesh, though a mesh can miss the band edges. The cell is clamped, as above its acoustic resonances, so the part that a piezoelectric strain adds is left out.", "The product n³r is largest for about the same light and field as r.", "The ratio of n³r to the clamped permittivity along the field is largest for about the same light and field as r."]}, "run_times": {"this_property": ["r²SCAN DFPT Raman tensors and χ⁽²⁾ with their ground state (8 atoms, 4×4×4 k-mesh, 294-point k-mesh for the density and further k-points of its own for the field's response): 10 min on 16 vCPUs (AMD EPYC).", "r²SCAN DFPT Γ-point phonons, permittivity and Born charges with their ground state (8 atoms, 128 k-points, further k-points of its own for the field's response): 90 s on 16 vCPUs (AMD EPYC).", "Together these used 3.1 vCPU-hours."]}}